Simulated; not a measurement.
{"formula": "Cu2SbSe3", "space_group": "C2/m", "property": "optical response and colour of a metal", "method": {"name": "r²SCAN+rVV10", "program": "dft", "known_error": "In our tests on 21 metals, its reflectance near 633 nm missed the measured one by 4 percentage points in the median, but by 19 to 28 in copper, TiN and AuAl₂, and in an earlier test by 38 in VN."}, "notes": ["The spectrum is that of independent particles, without local fields or spin–orbit coupling. The free electrons' damping isn't calculated, but taken as 0.1 eV. The transitions between bands are smeared by 0.1 eV, and their lifetimes, which would smooth peaks and dips, are left out.", "A reflectance is a flat surface's at normal incidence, and the colour is that of its mirror reflection in daylight. They and ε are means over polarisations. The film is free-standing and has that mean ε, and the sunlight is AM1.5G. The sphere is far smaller than the wavelength, and a value for a range is a mean over photon energy.", "r²SCAN+rVV10 puts the filled d bands of Cu too high, so any transitions from them begin too low, in a true metal by some tenths of an eV.", "The lowest plasmon is taken as the first energy at which ε₁ rises through zero with an ε₂ under 2, or under 5 if that zero is sharp. The strongest peak of energy loss can lie far higher. Over 8 eV ε₁ often grazes zero, so the plasmon can be many eV wide, and another zero could have counted. Its energy hasn't been tested against measurement."], "structure": {"cell": {"a": 21.243, "b": 3.931, "c": 6.81, "beta": 104.59}, "sites": [["Cu", "4i", 0.0445, 0, 0.1566], ["Cu", "4i", 0.2828, 0, 0.598], ["Sb", "4i", 0.3569, 0, 1.0144], ["Se", "4i", 0.0611, 0, 0.7845], ["Se", "4i", 0.246, 0, 0.232], ["Se", "4i", 0.4033, 0, 0.6811]], "relaxed_in": "r²SCAN+rVV10", "starting_structure": "a calculated one from the Alexandria database"}, "values": {"unscreened_plasma_energy_of_free_electrons_eV": 2.09, "least_unscreened_plasma_energy_over_polarisations_eV": 1.47, "polarisation_of_plasmon_and_onset": "in the direction in which the crystal conducts best", "lowest_plasmon_eV": 17.44, "interband_onset_eV": null, "reflectance_percent": {"450 nm": 39, "550 nm": 38, "633 nm": 35, "650 nm": 34}, "permittivity_at_633_nm": {"ε1": 12, "ε2": 6.5}, "interband_ε2": {"0.5 eV": 31, "0.75 eV": 13, "1 eV": 5.5, "1.25 eV": 3.4, "1.5 eV": 2.3, "2 eV": 6.9, "3 eV": 14, "5 eV": 7.7}, "colour_CIELAB": {"L*": 67, "a*": -1, "b*": -3, "C*": 3}, "sunlight_absorbed_by_an_opaque_piece_percent": 63, "daylight_through_a_10_nm_film_percent": 39, "width_of_hyperbolic_range_eV": 0.05, "absorption_of_a_small_sphere_in_water_um2_per_um3": {"400 to 700 nm": 8.9, "700 to 1350 nm": 7.4}, "mean_interband_ε2_from_800_to_2500_nm": 9.1}, "ground_state": {"method": "r²SCAN+rVV10", "program": "dft", "energy_above_hull_meV_per_atom": 91, "magnetic_order": "none"}, "notes_on_the_results": {"notes": ["The free electrons' plasma energy is 2.09 eV (2.8 along b, 1.7 perpendicular to the bc plane and 1.5 along c). The plasmon is given for light polarised in the direction in which the crystal conducts best. That polarisation's ε₁ first rises through zero at 1.22 eV, but with an ε₂ of 3.6 that is too damped to count as a plasmon. With such a loss a zero counts only if its width is under a fifth of its energy, and this one's width is 0.37 eV. The lowest zero that is sharp, or has little loss, is the plasmon at 17.44 eV.", "Up to 8 eV, the mean ε₂ of the transitions between bands has local peaks of 15 at 3.1 eV and 8.4 at 5.5 eV. For light polarised in the direction in which the crystal conducts best, the ε₂ of the transitions between bands is already over 1 at 0.3 eV, the lowest energy that is looked at, so no onset is given. A clear window, in which it stays under 1 just above the plasmon, is looked for only where the plasmon lies under 5 eV.", "At 633 nm, depending on the polarisation, the reflectance runs from 33 to 38%, a contrast of 4 points by the unrounded values.", "Between 0.5 and 5 eV, a small sphere of it in water absorbs with its most prominent peak at 1.10 eV, where its cross-section for each volume is 14 μm² per μm³ and ε is −2.7 + 4.4i for the polarisation that absorbs most. By 5 eV that cross-section has risen further, to 43. The sphere's plasmon needs ε₁ near −3.5 and a small ε₂.", "From 0.97 eV to 1.02 eV the crystal is hyperbolic: ε₁ is negative for one polarisation and positive for another, and in both larger in size than ε₂. The loss matters least at 0.99 eV, where ε is −6.7 + 5.8i along b and 4.5 + 3.8i at 8° from c. Its lower end is set by the positive ε₁, and just beyond it ε is 4.1 + 4.2i at 8° from c. Its upper end is set by the negative ε₁, and just beyond it ε is −5.1 + 5.1i along b."]}, "run_times": {"this_property": ["r²SCAN+rVV10 single point with independent-particle optics (12 atoms, 225 k-points, 180 bands, k·p interpolation between the k-points): 45 s on 16 vCPUs (AMD EPYC)."]}}